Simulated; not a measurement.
{"material": "amorphous Ta₆₃Ga₃₇ oxide", "nominal_atomic_percent": {"Ga": 11.82, "O": 68.05, "Ta": 20.13}, "how_its_cells_were_made": "The learned potential PET-MAD-S 1.6 cooled 6 melts of about 100 atoms (starting temperature 3900 to 4400 K) at 85 to 97 K/ps, with its pressure corrected to DFT's, to 45% of their starting temperature, and then to 300 K in a few ps. VASP, in r²SCAN+rVV10 without spin, then relaxed each glass's atoms and volume at 0 K. Springs kept the hot anions from pairing. So fast a quench leaves more disorder than a real glass has, and the composition may really crystallise or unmix.", "cells": 6, "density": {"method": "The volume that VASP's r²SCAN+rVV10 gave after the learned potential's quench.", "known_error": "It was 4% from the measured density (root mean square) in 45 oxide glasses and dense films.", "g_per_cm3": 6.74}, "thermal_conductivity": {"method": "Calculated by the harmonic theory of Allen and Feldman, in r²SCAN+rVV10 without spin, by our plane-wave PAW DFT code. That relaxed each cell's atoms again at its volume, to 0.003 eV/Å, and found its force constants by perturbation theory, at 500 eV and Γ. They were interpolated to 4×4×4 wavevectors, with the long-ranged forces of the Born charges. A mode's diffusivity sums its couplings to the others by the heat flux, and we gave that sum's delta function a Gaussian's standard deviation of 1.1 meV, which is four spacings of the lower half of the modes. The modes have Bose–Einstein statistics, and the structure is frozen at every temperature. Anharmonicity, the long free paths of sound waves, any electrons' heat and a film's interfaces are left out.", "known_error": "It usually reads low, and it failed its check on films. For about 55 bulk oxide glasses at room temperature, it gave a median 0.8 of the measured value, and 0.65 to 1.1 for eight in ten. About a quarter of those were measured as diffusivities, which we multiplied by our own heat capacities. For 19 oxide and nitride films the median was 0.8 too, but that range was 0.5 to 1.6, and it predicted the changes between one laboratory's films no better than assuming none. In–Zn and In–Ga–Zn oxides read 0.45 to 0.75, and no oxide of Hf or Zr could be checked. Other temperatures are nearly unchecked, and the cold values can be much lower still, as Si₃N₄'s was at 100 K.", "numerical_tests": "In tests on three to fourteen oxide cells each, other k-points, a higher cutoff or HSE06 moved the value at 300 K by under 2%. Twice the atoms moved Al₂O₃'s by 2%, and SiO₂'s by −1 ± 8%. VASP's force constants, with our own sum, agreed within 3% in two cells.", "at_300_k_w_per_m_k": 0.635, "its_standard_error_over_the_cells": 0.01, "by_cell_at_300_k_w_per_m_k": {"1": 0.629, "2": 0.647, "3": 0.602, "4": 0.6, "5": 0.662, "6": 0.671}, "thermal_diffusivity_at_300_k_mm2_per_s": 0.285, "by_temperature_w_per_m_k": {"100 K": 0.341, "150 K": 0.451, "200 K": 0.531, "250 K": 0.59, "300 K": 0.635, "400 K": 0.695, "500 K": 0.731, "600 K": 0.754}}, "minimum_thermal_conductivity": {"method": "Cahill and Pohl's formula, for comparison, with the speeds of sound from Voigt's averages of VASP's r²SCAN+rVV10 elastic constants. For those a learned potential proposed how the ions follow a strain.", "known_error": "For about 75 oxides and nitrides, the value at 300 K was a median 1.0 times the measured one, and 0.7 to 1.6 for eight in ten. Such cells' Young's moduli average about a fifth under the measured ones, so the speeds are probably a tenth low.", "longitudinal_and_transverse_speeds_km_per_s": [4.07, 2.27], "at_300_k_w_per_m_k": 0.78, "at_high_temperature_w_per_m_k": 0.84}, "thermodynamics": {"method": "Our harmonic sums over the same r²SCAN+rVV10 modes of our DFT code, at constant volume.", "known_error": "They weren't checked against measurements. They leave out anharmonicity, expansion, the glass transition and the configurational entropy.", "heat_capacity_j_per_g_k": {"100 K": 0.143, "150 K": 0.21, "200 K": 0.261, "250 K": 0.3, "300 K": 0.33, "400 K": 0.37, "500 K": 0.394, "600 K": 0.409}, "vibrational_entropy_at_300_k_j_per_k_and_mole_of_atoms": 20.1, "zero_point_energy_mev_per_atom": 72.1}, "vibrations": {"method": "Our sums over the same harmonic r²SCAN+rVV10 modes and Allen–Feldman diffusivities of our DFT code, with the cells pooled. A participation ratio is 1 where all atoms share a mode's energy equally.", "known_error": "They weren't checked against measurements. In four cells of various glasses, VASP's wavenumbers agreed within about 5 cm⁻¹ (root mean square). So small a cell describes the lowest band poorly, and overstates a localised mode's participation ratio.", "columns": ["per cent of the modes", "their mean diffusivity in mm²/s", "per cent of the conductivity at 300 K", "their mean participation ratio at Γ", "per cent of the infrared intensity at Γ, by the Born charges of every cell"], "by_wavenumber_per_cm": {"0 to 100": [10.7, 0.49, 24.9, 0.26, 0.7], "100 to 200": [18.0, 0.317, 26.0, 0.36, 4.0], "200 to 300": [16.7, 0.271, 19.2, 0.39, 10.4], "300 to 400": [12.7, 0.218, 10.6, 0.32, 12.6], "400 to 500": [11.3, 0.161, 6.0, 0.23, 12.4], "500 to 600": [8.7, 0.164, 3.9, 0.17, 19.8], "600 to 700": [6.9, 0.247, 3.8, 0.17, 16.9], "700 to 800": [6.2, 0.272, 3.0, 0.19, 14.0], "800 to 900": [4.3, 0.295, 1.8, 0.17, 5.9], "900 to 1000": [4.1, 0.179, 0.8, 0.12, 3.1], "1000 to 1100": [0.3, 0.033, 0.0, 0.05, 0.2]}}, "dielectric_response": {"method": "Perturbation theory in r²SCAN+rVV10 by our DFT code, on a shifted 2×2×2 mesh, with the ions' part from the harmonic modes at Γ. One soft mode can dominate that part in a cell, so these are medians over every cell.", "known_error": "These weren't themselves checked against measurements. In 356 oxide cells both constants were a median 2% above those of a method in VASP, whose static constant erred by about 25% against measured oxides. That one was 1.6 to 1.8 times too high for five of nine films with much La or Zr, and only 0.4 to 0.6 of the four highest measured constants, those of Nb₂O₅, SrTa₂O₆, LaLuO₃ and a bismuth borate.", "electronic_dielectric_constant": 3.9, "static_dielectric_constant": 14.7, "mean_born_charges_e": {"Ga": 3.28, "O": -2.25, "Ta": 5.67}}, "run_times": ["r²SCAN+rVV10 relaxation, perturbation theory with a field and Allen–Feldman sums in our DFT code, 6 runs (100 to 101 atoms): 546 to 650 s each on 16 vCPUs (AMD EPYC)."]}